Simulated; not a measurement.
{"formula": "Lu2Ta2O7", "space_group": "Fd-3m", "property": "Seebeck coefficient against doping and temperature", "of": {"carriers": "holes"}, "method": {"name": "Boltzmann equation at a constant relaxation time, on r²SCAN's bands with spin–orbit coupling", "program": "The DFT code and BoltzTraP2 26.3.1", "known_error": "In our tests on six undoped semimetals at 300 K, it had the wrong sign in four, and missed the measured coefficients by 9 to 177 μV/K. In later tests with the DFT code on ScAs and WSi₂, whose bands overlap by over 1 eV, it had the right signs, and missed their small coefficients by up to 7 μV/K. Our only test on a doped crystal whose bands overlap by over 0.1 eV in r²SCAN was Cu₃SbSe₄, which is really a semiconductor, and there it missed measured coefficients by up to 340 μV/K."}, "notes": ["BoltzTraP2 interpolated the bands from 169 k-points that symmetry leaves distinct, and misses further points near the edges by about 2 meV.", "Each mass is that of one parabolic band with as many holes and the same conductivity or Seebeck coefficient. Those are of the holes alone, and count the undoped crystal's own among them.", "While one sign of carrier conducts, the coefficient depends on how the relaxation time changes with energy, and not on its length. The second set of values has scattering in proportion to the density of states, which in doped crystals missed measurements by more, nearly always falling short, and sometimes had the wrong sign. Among undoped semimetals it had the measured sign in CoSi, NbP, NbAs, TaAs and ScAs, but on r²SCAN's bands not in Fe₂VAl.", "Doping only moves the Fermi level in the static crystal's bands, which is crude at 10²¹ per cm³. Phonon drag and polarons are left out, and whether the crystal can be so doped or so heated isn't calculated."], "caution": "Some of these results are doubtful; see the notes after them.", "values": {"net_doping_per_cm3": [1e+18, 1e+19, 1e+20, 1e+21], "seebeck_coefficient_microvolt_per_K": {"300 K": [23, 23, 22, 19], "600 K": [10, 10, 14, 32], "900 K": [15, 15, 18, 37]}, "seebeck_coefficient_with_scattering_by_density_of_states_microvolt_per_K": {"300 K": [46, 45, 42, 19], "600 K": [67, 67, 65, 30], "900 K": [72, 72, 69, 34]}, "conductivity_over_relaxation_time_1e18_per_ohm_m_s": {"300 K": [20, 20, 21, 29], "600 K": [22, 22, 23, 30], "900 K": [25, 25, 26, 31]}, "undoped_seebeck_coefficient_microvolt_per_K": {"300 K": 23, "600 K": 10, "900 K": 15}, "undoped_seebeck_coefficient_with_scattering_by_density_of_states_microvolt_per_K": {"300 K": 46, "600 K": 67, "900 K": 72}, "undoped_conductivity_over_relaxation_time_1e18_per_ohm_m_s": {"300 K": 20, "600 K": 22, "900 K": 25}, "undoped_carriers_of_each_sign_per_cm3": {"300 K": 2e+20, "600 K": 3.4e+20, "900 K": 5.2e+20}, "fermi_level_below_the_valence_band_top_eV": {"300 K": [0.02, 0.02, 0.04, 0.19], "600 K": [0.04, 0.04, 0.05, 0.2], "900 K": [0.07, 0.07, 0.08, 0.2]}, "conductivity_mass_in_electron_masses": {"300 K": [0.45, 0.45, 0.49, 0.99], "600 K": [0.67, 0.67, 0.7, 1.0], "900 K": [0.85, 0.85, 0.86, 1.1]}, "seebeck_mass_in_electron_masses": {"300 K": [1.2, 1.2, 1.0, 0.71], "600 K": [0.93, 0.93, 0.9, 0.72], "900 K": [0.85, 0.85, 0.84, 0.74]}, "highest_power_factor_over_relaxation_time_1e10_W_per_m_K2_s": {"300 K": 1.1, "600 K": 3.0, "900 K": 4.3}, "doping_at_that_power_factor_per_cm3": {"300 K": 3e+19, "600 K": 1e+21, "900 K": 1e+21}, "seebeck_coefficient_at_that_power_factor_microvolt_per_K": {"300 K": 23, "600 K": 32, "900 K": 37}, "overlap_of_these_bands_eV": 0.17}, "structure": {"origin_choice": 2, "cell": {"a": 10.145}, "sites": [["Lu", "16c", 0, 0, 0], ["Ta", "16d", 0.5, 0.5, 0.5], ["O", "8a", 0.125, 0.125, 0.125], ["O", "48f", 0.4015, 0.125, 0.125]], "relaxed_in": "r²SCAN", "starting_structure": "a guess, made by putting other elements into another crystal's structure, and relaxing or resizing it with learned potentials"}, "ground_state": {"method": "r²SCAN", "program": "dft", "energy_above_hull_meV_per_atom": 126, "magnetic_order": "none"}, "notes_on_the_results": {"notes": ["The undoped crystal's own electrons and holes change the coefficient by 10 μV/K or more up to 10²⁰ per cm³ at 300 K, up to 10²¹ at 600 K and up to 10²¹ at 900 K, and the second set's often at heavier doping and lower temperature too. Those values hang on the overlap, and on giving electrons and holes the same relaxation time. r²SCAN can close a real gap. HSE06 gives these bands no gap.", "The bands have an overlap of 0.17 eV, against an overlap of 0.21 eV without spin–orbit coupling. A narrow gap or an overlap can change much with the method, and these results with it.", "Within 0.3 eV of their top, the valence bands have maxima at a point near k = (0.33, 0.08, 0) (one valley). Here k is in the reciprocal axes of the conventional cell. Valleys with a barrier of under 15 meV between them count as one.", "If the real crystal has a gap, even HSE06 may leave it too narrow or closed, since the structure was relaxed without one, which can move the bonds that set it.", "The undoped values hang on the overlap, and the coefficient above all on the assumption that electrons and holes have the same relaxation time.", "The highest power factor is sought among the dopings of 10¹⁷ to 10²¹ per cm³ that give the coefficient the carriers' own sign, and leave the Fermi level within 0.5 eV of the overlap. At 600 and 900 K it is still rising at one of those limits. At 300, 600 and 900 K its coefficient is under 100 μV/K in size, so the carriers' own conduction of heat would leave a poor thermoelectric.", "The remaining notes are on the crystal's structure and ground state.", "The ground state's bands, in r²SCAN, touch or overlap only slightly, and that functional can close a real gap."]}, "run_times": {"this_property": ["r²SCAN+SOC single point with band energies, 4 runs (22 atoms, 6×6×6 k-mesh): from 33 s (bands at 16 k-points) to 2.4 min (bands at 79 k-points) on 16 vCPUs (Intel Xeon), summing to 4.7 min.", "BoltzTraP2, band interpolation and Boltzmann transport (22 atoms, 11 bands, 169 irreducible k-points): 9 s on 4 vCPUs (AMD EPYC).", "BoltzTraP2, band interpolation and search for valleys (22 atoms, 11 bands, 169 irreducible k-points): 6 s on 4 vCPUs (AMD EPYC).", "Together these used 76 vCPU-minutes."]}}